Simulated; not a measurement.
{"formula": "Ni3TeO6", "space_group": "R3", "property": "altermagnetism and spin splitting", "method": {"name": "r²SCAN+U (U = 2.4 eV on Ni)", "program": "dft", "known_error": "Its classing of a given order agreed with a second analysis for all 137 antiferromagnets in our tests, so it is as sure as the calculated order and structure."}, "notes": ["The values leave out spin–orbit coupling.", "The remaining notes are on the crystal's structure and ground state.", "In our tests on oxides of divalent Mn or Ni, the gap in r²SCAN with a U was mostly too narrow, by up to 1.8 eV.", "r²SCAN+U can choose the wrong magnetic order, or give one to a crystal that really has none."], "caution": "The crystal's structure or ground state is in some doubt; see the notes after the results.", "structure": {"cell": {"a": 5.117, "c": 13.805}, "sites": [["Ni", "3a", 0, 0, 0], ["Ni", "3a", 0, 0, 0.2025], ["Ni", "3a", 0, 0, 0.4933], ["Te", "3a", 0, 0, 0.694], ["O", "9b", 0.0308, 0.6916, 0.764], ["O", "9b", 0.0405, 0.3706, 0.2694]], "relaxed_in": "r²SCAN+U (U = 2.4 eV on Ni)", "starting_structure": "a measured one from the Crystallography Open Database"}, "values": {"is_altermagnet": false, "largest_spin_moment_within_a_sphere_μB": 1.7}, "measured": ["Measured: ordered moment 2.03 μB (for Ni, neutron powder diffraction).", "Measured: ordered moment 1.93 μB (for Ni, 1.5 K, neutron powder diffraction)."], "ground_state": {"method": "r²SCAN+U", "program": "dft", "energy_above_hull_meV_per_atom": 0, "magnetic_order": "antiferromagnetic"}, "notes_on_the_results": {"notes": ["In the calculated order, spins are parallel out to 3.01 Å, and opposed in all of the Ni1–Ni2 pairs at 3.46 Å and in none of the Ni1–Ni3 pairs at 3.69 Å. An element's sites are numbered as they come in the structure. The real crystal's pattern can be another.", "It isn't an altermagnet, since a translation takes one spin's atoms to the other's, which makes the two spins' bands the same at every k-point. None of the orders that were searched is one.", "The remaining notes are on the crystal's structure and ground state.", "Learned potentials relaxed some other structures of this formula and put them higher, and DFT didn't calculate them, so one may still be lower."]}}